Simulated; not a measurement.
{"formula": "BaPt2As2", "space_group": "P2_1/m", "property": "optical response and colour of a metal", "method": {"name": "r²SCAN", "program": "dft", "known_error": "In our tests on 21 metals, its reflectance near 633 nm missed the measured one by 4 percentage points in the median, but by 19 to 28 in copper, TiN and AuAl₂, and in an earlier test by 38 in VN."}, "notes": ["The spectrum is that of independent particles, without local fields or spin–orbit coupling. The free electrons' damping isn't calculated, but taken as 0.1 eV. The transitions between bands are smeared by 0.1 eV, and their lifetimes, which would smooth peaks and dips, are left out.", "A reflectance is a flat surface's at normal incidence, and the colour is that of its mirror reflection in daylight. They and ε are means over polarisations. The film is free-standing and has that mean ε, and the sunlight is AM1.5G. The sphere is far smaller than the wavelength, and a value for a range is a mean over photon energy. The dip is the lowest clear local minimum from 390 to 750 nm, and its place is only rough.", "The lowest plasmon is taken as the first energy at which ε₁ rises through zero with an ε₂ under 2, or under 5 if that zero is sharp. The strongest peak of energy loss can lie far higher. Over 8 eV ε₁ often grazes zero, so the plasmon can be many eV wide, and another zero could have counted. Its energy hasn't been tested against measurement."], "caution": "The crystal's structure or ground state is in some doubt; see the notes after the results.", "structure": {"cell": {"a": 4.633, "b": 4.554, "c": 10.035, "beta": 90.28}, "sites": [["Ba", "2e", 0.2455, 0.25, 0.2481], ["Pt", "2e", 0.2502, 0.25, 0.8901], ["Pt", "2e", 0.6973, 0.25, 0.4948], ["As", "2e", 0.2234, 0.25, 0.6219], ["As", "2e", 0.7505, 0.25, -0.0012]], "relaxed_in": "r²SCAN", "starting_structure": "a calculated one from the Alexandria database"}, "values": {"unscreened_plasma_energy_of_free_electrons_eV": 4.07, "least_unscreened_plasma_energy_over_polarisations_eV": 2.27, "polarisation_of_plasmon_and_onset": "in the direction in which the crystal conducts best", "lowest_plasmon_eV": 12.69, "interband_onset_eV": null, "reflectance_percent": {"450 nm": 32, "550 nm": 42, "633 nm": 49, "650 nm": 51}, "permittivity_at_633_nm": {"ε1": -2.3, "ε2": 11}, "dip_in_reflectance": {"wavelength_nm": 460, "reflectance_percent": 31}, "interband_ε2": {"0.5 eV": 47, "0.75 eV": 22, "1 eV": 23, "1.25 eV": 24, "1.5 eV": 16, "2 eV": 10, "3 eV": 9.3, "5 eV": 8.0}, "plasmonic_quality_−ε1/ε2_at_633_nm": 0.21, "colour_CIELAB": {"L*": 71, "a*": 3, "b*": 12, "C*": 12}, "sunlight_absorbed_by_an_opaque_piece_percent": 46, "daylight_through_a_10_nm_film_percent": 42, "width_of_hyperbolic_range_eV": 0.0, "absorption_of_a_small_sphere_in_water_um2_per_um3": {"400 to 700 nm": 21, "700 to 1350 nm": 7.7}, "mean_interband_ε2_from_800_to_2500_nm": 24}, "ground_state": {"method": "r²SCAN", "program": "dft", "energy_above_hull_meV_per_atom": 63, "magnetic_order": "none"}, "notes_on_the_results": {"notes": ["The free electrons' plasma energy is 4.07 eV (4.9 along b, 4.5 nearly perpendicular to the bc plane and 2.3 at 3° from c). The plasmon is given for light polarised in the direction in which the crystal conducts best. That polarisation's ε₁ first rises through zero at 2.48 eV, but with an ε₂ of 8.8 that is too damped to count as a plasmon. The lowest zero that is sharp, or has little loss, is the plasmon at 12.69 eV.", "Up to 8 eV, the mean ε₂ of the transitions between bands has local peaks of 9.7 at 3.2 eV and 8.5 at 5.9 eV. For light polarised in the direction in which the crystal conducts best, the ε₂ of the transitions between bands is already over 1 at 0.3 eV, the lowest energy that is looked at, so no onset is given. A clear window, in which it stays under 1 just above the plasmon, is looked for only where the plasmon lies under 5 eV.", "At 633 nm, depending on the polarisation, the reflectance runs from 44 to 54%, a contrast of 10 points.", "Between 0.5 and 5 eV, a small sphere of it in water absorbs with its most prominent peak at 2.52 eV, where its cross-section for each volume is 25 μm² per μm³ and ε is −1.2 + 8.9i for the polarisation that absorbs most. By 5 eV that cross-section has risen further, to 41. The sphere's plasmon needs ε₁ near −3.5 and a small ε₂.", "From 6.34 eV to 7.81 eV, ε₁ is negative for one polarisation and positive for another, and that is the widest of several such stretches. But to count as hyperbolic it has to be larger in size than ε₂ in both, and no such range is 0.05 eV wide. Within that stretch it comes nearest at 7.47 eV, where ε is −1.7 + 7.0i along b and 1.6 + 6.9i at 10° from c.", "The remaining notes are on the crystal's structure and ground state.", "Another structure of this formula, one built by analogy with a form of BaPd₂As₂, in space group I4/mmm, lies 8 meV per atom below the crystal."]}, "run_times": {"this_property": ["r²SCAN single point with independent-particle optics (10 atoms, 294 k-points, 147-point k-mesh for the optics, 169 bands, k·p interpolation between the k-points): 60 s on 16 vCPUs (Intel Xeon)."]}}